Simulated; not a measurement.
{"formula": "TlHgCl3", "space_group": "Pnma", "property": "the gap and the moments in a hybrid functional", "method": {"name": "a hybrid functional, starting from the crystal as relaxed in r²SCAN+rVV10", "program": "dft", "settings": {"hybrid": "r2SCANh"}, "run_in": "r²SCANh", "as_run": ["The DFT code calculated the crystal as relaxed in r²SCAN+rVV10, with no atom moved, in r²SCANh, which has 10% exact exchange at every range, with the rest of exchange and correlation from r²SCAN."], "in_general": "Bands and any moments are made self-consistent in the hybrid from the ground state's magnetic order, with atoms held and without spin–orbit coupling. The less a crystal screens, the more exact exchange it needs. In our tests against 125 nonmagnetic solids' measured gaps, HSE06 was mostly nearer where PBE0 gave under 5 eV, which averaged 0.5 too wide. PBE0 was nearer above. Beyond 6.5 eV both fell short. The DFT code gives the levels and the moments, and our own scripts find the band edges among them.", "caveats": ["Spin–orbit coupling, which is left out, may narrow this gap. In our tests on 202 insulators with thallium, pooled over methods from PBE and r²SCAN to hybrids and G₀W₀, it took 0.15 eV off the gap in the median, and up to 1.0."]}, "notes": ["The DFT code calculated the crystal as relaxed in r²SCAN+rVV10, with no atom moved, in r²SCANh, which has 10% exact exchange at every range, with the rest of exchange and correlation from r²SCAN."], "structure": {"cell": {"a": 8.911, "b": 4.275, "c": 14.072}, "sites": [["Tl", "4c", 0.0601, 0.25, 0.1704], ["Hg", "4c", 0.3268, 0.25, 0.95], ["Cl", "4c", 0.2201, 0.25, 0.7909], ["Cl", "4c", 0.3441, 0.25, 0.5134], ["Cl", "4c", 0.4594, 0.25, 0.1044]], "relaxed_in": "r²SCAN+rVV10", "starting_structure": "a calculated one from the Materials Project"}, "values": {"band_gap_by_r²SCANh_in_eV": 3.42}, "notes_on_the_results": {"notes": ["Band gap (r²SCANh): 3.42 eV, direct, at the zone-boundary point k = (0, 0, 0.5). Spin–orbit coupling, which is left out, may narrow this gap. In our tests on 202 insulators with thallium, pooled over methods from PBE and r²SCAN to hybrids and G₀W₀, it took 0.15 eV off the gap in the median, and up to 1.0. r²SCAN+rVV10's own gap is 2.76 eV, and direct. Here k is in the reciprocal axes of the conventional cell."]}, "run_times": {"this_calculation": ["r²SCANh single point with band energies (20 atoms, 24 k-points, bands at 7 k-points): 66 s on 32 vCPUs (Intel Xeon)."]}}